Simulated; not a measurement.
{"formula": "ScRuPtZn", "space_group": "Pmmm", "property": "relaxed structure and formation energy", "method": {"name": "r²SCAN", "program": "our DFT code", "known_error": "On alloys and other crystals with few anions or none in our tests, it missed measured formation enthalpies by 0.05 eV per atom and volumes by 1.5% on average. Its competing phases and elements may have used any of our builds. Put on one zero, their energies agreed within 0.13 meV per atom in nine of ten, but about one magnetic run in fifty ended in another state."}, "notes": ["A learned potential took the relaxation's first steps, and DFT finished it. No distortion of lower symmetry was looked for, except any that an order of spins or orbitals brings, so the crystal may be unstable against one.", "The values with spin–orbit coupling rest on a further run, with no atom moved. All the others leave it out. In our tests on six compounds, our DFT code and VASP differed by 0.01 eV per atom on average in the coupling's effect on the formation energy.", "The hull is built from a list of measured and predicted phases of these elements, in the same method. Most of those were relaxed by a learned potential and then loosely by DFT, which in a few left the potential's cell as it was.", "In our tests the cohesive energies of 22 transition metals missed by 0.4 eV per atom on average, and a compound carries its elements' errors in proportion.", "The states at the Fermi level are averaged over about 0.1 eV.", "The formation energy is relative to hcp Sc (ferromagnetic in r²SCAN, unlike the real metal; the moments lower that metal by about 40 meV per Sc atom), hcp Ru, fcc Pt and hcp Zn.", "Our list of phases has no other structure of this formula, so none was compared."], "structure": {"cell": {"a": 3.369, "b": 4.188, "c": 4.28}, "sites": [["Sc", "1a", 0, 0, 0], ["Ru", "1f", 0.5, 0.5, 0], ["Pt", "1d", 0.5, 0, 0.5], ["Zn", "1g", 0, 0.5, 0.5]], "relaxed_in": "r²SCAN", "before_relaxation": {"source": "a calculated one from the Alexandria database", "space_group": "Pmmm", "cell": {"a": 3.39, "b": 4.219, "c": 4.331}, "sites": [["Sc", "1a", 0, 0, 0], ["Ru", "1f", 0.5, 0.5, 0], ["Pt", "1d", 0.5, 0, 0.5], ["Zn", "1g", 0, 0.5, 0.5]]}}, "values": {"formation_energy_eV_per_atom": -0.708, "energy_above_hull_meV_per_atom": 53, "cohesive_energy_eV_per_atom": 5.08, "band_gap_eV": 0.0, "states_at_fermi_level_per_eV_per_atom": 0.39, "unenhanced_sommerfeld_coefficient_mJ_per_K2_per_mol_of_atoms": 0.93, "density_g_per_cm3": 11.18, "volume_Å3_per_atom": 15.1, "magnetic_order": "none", "formation_energy_with_spin_orbit_eV_per_atom": -0.692, "band_gap_with_spin_orbit_eV": 0.0, "states_at_fermi_level_with_spin_orbit_per_eV_per_atom": 0.41, "dimensions_of_bonding": 3, "is_polar": false, "nearest_neighbours_Å": {"Pt–Zn": 2.69, "Sc–Ru": 2.69}, "neighbours": {"Sc": "4 Ru at 2.69 Å, 4 Pt at 2.72 Å, 4 Zn at 2.99 Å and 2 Sc at 3.37 Å", "Ru": "4 Sc at 2.69 Å, 4 Zn at 2.72 Å and 4 Pt at 2.99 Å", "Pt": "4 Zn at 2.69 Å, 4 Sc at 2.72 Å and 4 Ru at 2.99 Å", "Zn": "4 Pt at 2.69 Å, 4 Ru at 2.72 Å and 4 Sc at 2.99 Å"}, "shortest_distances_of_other_pairs_Å": {"Ru–Ru": 3.37, "Pt–Pt": 3.37, "Zn–Zn": 3.37}, "lowest_mixture_of_other_formulas": [{"formula": "ScPtZn", "space_group": "Cmcm", "share_of_atoms": 0.75, "formation_energy_eV_per_atom": -1.015, "structure_is_from": "the Materials Project"}, {"formula": "Ru", "share_of_atoms": 0.25}], "energy_above_that_mixture_meV_per_atom": 53}, "notes_on_the_results": {"notes": ["No lower state came from starting with parallel or opposed spins."]}, "run_times": {"relaxation_and_ground_state": ["The learned potential PET-MAD, first guess at the structure, which DFT may not use (4 atoms): 12 s on 4 vCPUs (Intel Xeon).", "Our DFT code, r²SCAN single point, 10 runs: from 6 s (4 atoms, 504 k-points, light settings) to 16 s (8 atoms, 252 k-points, spin-polarised, light settings) on 4 vCPUs (AMD EPYC), summing to 1.9 min.", "Our DFT code, r²SCAN relaxation (4 atoms, 630 k-points, 4 steps): 15 s on 4 vCPUs (AMD EPYC).", "Our DFT code, r²SCAN relaxation (4 atoms, 3,388 k-points, 4 steps): 17 s on 16 vCPUs (AMD EPYC).", "Our DFT code, r²SCAN single point with band energies (4 atoms, 756 k-points, bands at 569 k-points): 14 s on 4 vCPUs (AMD EPYC).", "Our DFT code, r²SCAN single point with density of states (4 atoms, 2,662 k-points): 27 s on 4 vCPUs (AMD EPYC).", "Our DFT code, r²SCAN+SOC single point with density of states (4 atoms, 2,662 k-points): 20 s on 16 vCPUs (AMD EPYC).", "Together these used 22 vCPU-minutes."]}}